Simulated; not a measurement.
{"formula": "Zr5Si3", "space_group": "P6_3/mcm", "property": "relaxed structure and ground state", "method": {"name": "BLYP", "program": "dft", "in_general": "The crystal is relaxed with density functional theory in a plane-wave PAW code, using BLYP, a GGA functional, with spin. DFT starts from a learned potential's guess (PET-MAD or PET-OMat) where that lies near the starting structure, and from the starting structure too where the guess goes far. A few collinear magnetic orders are tried wherever a moment survives, and the relaxation keeps the starting symmetry unless such an order lowers it. All this is at 0 K, for perfectly ordered crystals, without zero-point energy, spin–orbit coupling, a Hubbard U or long-range dispersion forces."}, "structure": {"cell": {"a": 8.093, "c": 5.667}, "sites": [["Zr", "4d", "1/3", "2/3", 0], ["Zr", "6g", 0.255, 0, 0.25], ["Si", "6g", 0.6139, 0, 0.25]], "relaxed_in": "BLYP", "starting_structure": "a measured one from the Crystallography Open Database", "before_relaxation": {"space_group": "P6_3/mcm", "cell": {"a": 7.886, "c": 5.558}, "sites": [["Zr", "4d", "1/3", "2/3", 0], ["Zr", "6g", 0.25, 0, 0.25], ["Si", "6g", 0.61, 0, 0.25]]}}, "values": {"volume_Å3_per_atom": 20.09, "density_g_per_cm3": 5.58, "formation_energy_eV_per_atom": -0.663, "band_gap_eV": 0.0, "magnetic_order": "none"}, "measured": ["Measured at an unlisted temperature: a = 7.886 Å and c = 5.558 Å (Monatshefte für Chemie 84, 677, 1953; COD 1540890). The relaxed volume is 7.4% larger. In the measured cell, the relaxed fractional coordinates put every atom within 0.04 Å of its measured place."], "notes_on_the_results": {"notes": ["Relaxed Zr₅Si₃: space group P6_3/mcm, 16 atoms in the primitive cell, 20.09 Å³ per atom, 5.58 g/cm³", "Neighbours: Zr1 has 8 Zr (2 at 2.83 and 6 at 3.38 Å) and 6 Si at 2.88 Å. Zr2 has 5 Si (2 at 2.75, 1 at 2.90 and 2 at 3.03 Å) and 10 Zr (4 at 3.38, 4 at 3.51 and 2 at 3.57 Å). Si has 9 Zr at 2.75 to 3.03 Å. The shortest Si–Si distance is 3.38 Å.", "Formation energy: −0.663 eV per atom, from hcp Zr (space group P6_3/mmc) and Si (space group Fd-3m).", "Magnetism: no moments. No lower state came from starting with parallel or opposed spins.", "Band gap (BLYP): none, so it is a metal. The density of states at the Fermi level, averaged over about 0.1 eV, is 0.47 per eV per atom."]}, "run_times": {"this_calculation": ["BLYP single point, 10 runs (16 atoms): from 4 s (150 k-points, light settings) to 29 s (150 k-points, spin-polarised, light settings) on 4 vCPUs (AMD EPYC), summing to 2.5 min.", "BLYP single point, 2 runs (32 atoms, spin-polarised, light settings): 20 s (75 k-points) and 40 s (108 k-points) on 16 vCPUs (Intel Xeon).", "BLYP relaxation (16 atoms, 175 k-points, 6 steps): 28 s on 16 vCPUs (Intel Xeon).", "BLYP single point with band energies (16 atoms, 175 k-points, bands at 78 k-points): 12 s on 16 vCPUs (Intel Xeon).", "Together these used 37 vCPU-minutes."]}}